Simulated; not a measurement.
{"formula": "RbNTeO3F4", "space_group": "P-1", "property": "surface energy and band edges", "of": {"face": "(0 1 0)", "termination": "F, with F at 0.17 Å and O at 0.32 Å beneath it as cut"}, "method": {"name": "r²SCAN on a slab, with HSE06 for the band edges that are marked so", "program": "dft", "known_error": "In our tests on ten faces, ionisation energies were on average 0.4 eV off in HSE06 and 0.8 in r²SCAN, and up to 1.1 and 1.7 too low (MgO), and seven faces' affinities 0.3 and 0.4 eV off on average, and up to 0.9 and 1.2; the surface energy is untested."}, "notes": ["The cut breaks 4.6 Rb–F (3.05 to 3.20 Å) and 4.6 Rb–O (2.92 to 3.00 Å) bonds per nm², for the two new faces together.", "The slab is bare and stoichiometric. A learned potential (PET-OMat) chose its cut and starting positions, from which r²SCAN relaxed it, with its middle held. A reconstruction may have been missed.", "The values leave out spin–orbit coupling.", "The remaining notes are on the crystal's structure and ground state.", "The gap in r²SCAN is typically 20 to 30% too narrow, by our tests."], "caution": "Some of these results are doubtful; see the notes after them.", "values": {"surface_energy_J_per_m2": 0.11, "ionisation_energy_eV": 7.54, "electron_affinity_eV": 3.47, "ionisation_energy_hse06_eV": 8.5, "electron_affinity_hse06_eV": 3.08, "gap_at_face_eV": 4.07, "tensile_surface_stress_averaged_over_directions_N_per_m": -0.1, "outer_atoms_move_out_from_slab_middle_A": {"F": -0.08}}, "structure": {"cell": {"a": 8.411, "b": 8.423, "c": 10.236, "alpha": 71.09, "beta": 87.84, "gamma": 66.84}, "sites": [["Rb", "2i", 0.109, 0.2842, 0.3611], ["Rb", "2i", 0.363, 0.7628, 0.7369], ["N", "2i", -0.0012, 0.8129, 0.9841], ["N", "2i", 0.4987, 0.1696, 0.6356], ["Te", "2i", 0.1843, 0.7474, 0.3316], ["Te", "2i", 0.3249, 0.2759, 0.956], ["O", "2i", 0.0111, 0.7219, 0.1092], ["O", "2i", 0.1047, 0.8747, 0.9328], ["O", "2i", 0.135, 0.1558, 0.0942], ["O", "2i", 0.384, 0.1275, 0.6071], ["O", "2i", 0.3459, 0.9081, 0.3936], ["O", "2i", 0.4732, 0.2872, 0.6923], ["F", "2i", -0.0099, 0.3479, 0.6226], ["F", "2i", 0.0037, 0.9519, 0.3788], ["F", "2i", 0.1711, 0.5345, 0.8505], ["F", "2i", 0.2452, 0.6513, 0.5253], ["F", "2i", 0.2798, 0.3728, 0.1028], ["F", "2i", 0.3278, 0.4876, 0.3496], ["F", "2i", 0.4972, 0.6328, 0.0731], ["F", "2i", 0.5008, 0.0709, 0.104]], "relaxed_in": "r²SCAN", "starting_structure": "a calculated one from the Materials Project", "slab": {"atoms": 120, "thickness_A": 21.9, "surface_cell": {"a": 8.41, "b": 10.24, "gamma": 92.2}}}, "ground_state": {"method": "r²SCAN", "program": "dft", "energy_above_hull_meV_per_atom": 0, "magnetic_order": "none"}, "notes_on_the_results": {"notes": ["Relaxing moves O atoms by up to 1.4 Å, so the values are of a face that has rearranged, and may no longer end as it was cut.", "The face is weakly bound and r²SCAN lacks long-range dispersion forces, so its surface energy may be too low."]}, "run_times": {"this_property": ["The learned potential PET-OMat, first guess at the structure, which DFT may not use (40 atoms): 24 s on 4 vCPUs (AMD EPYC).", "The learned potential PET-OMat, screening and relaxations of candidate slabs, 4 runs: from 3.5 min (at most 128 atoms, 1 face) to 23 min (at most 128 atoms, 13 faces) on 16 vCPUs (AMD EPYC), summing to 39 min.", "r²SCAN relaxation in a fixed cell, 6 runs (4 k-points, cell with vacuum): from 34 s (80 atoms, 8 steps) to 3.1 min (80 atoms, 19 steps) on 16 vCPUs, summing to 11 min.", "r²SCAN single point, 11 runs: from 14 s (40 atoms, 3×3×3 k-mesh) to 84 s (120 atoms, 6 k-points, cell with vacuum) on 16 vCPUs, summing to 7.2 min.", "r²SCAN single point with band energies, 4 runs: from 18 s (40 atoms, 12 k-points, bands at 1 k-point) to 2.8 min (120 atoms, 6 k-points, bands at 17 k-points, cell with vacuum) on 16 vCPUs (Intel Xeon), summing to 5.7 min.", "HSE06 single point with band energies (40 atoms, 12 k-points, bands at 4 k-points): 59 s on 32 vCPUs (Intel Xeon).", "HSE06 single point, 2 runs (80 atoms, 4 k-points, cell with vacuum): 3.8 to 4.3 min each on 16 vCPUs (Intel Xeon).", "Together these used 19 vCPU-hours.", "These runs were for 4 cuts of its faces together."]}}